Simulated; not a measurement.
{"formula": "TiNi8", "space_group": "I4/mmm", "property": "magnetic ground state among collinear orders", "method": {"name": "r²SCAN", "program": "dft", "known_error": "On metals of V to Ni other than oxides and halides in our tests, it told rightly whether a magnet has a net moment or is an antiferromagnet in 82 of 96, made strong magnets' net moments 14% too large on average, and gave moments to 13 of 22 that have no magnetic order. Its competing phases and elements may have used any of our builds. Put on one zero, their energies agreed within 0.13 meV per atom in nine of ten, but about one magnetic run in fifty ended in another state."}, "notes": ["The moments are spins alone, and a site's is that within a sphere whose radius is about 0.4 of its atom's shortest bond.", "A label such as Ni1 counts that element's sites, in the structure's order.", "Moments that are too large can reverse the polarisation's sign, as they do in iron.", "In our tests r²SCAN made most magnetic metals' net moments too large, a few by over half. A weak moment can be several times too large, and even a large one may not be real."], "caution": "Some of these results are doubtful; see the notes after them.", "values": {"magnetic_order": "ferromagnetic", "kind_of_order_is_decided_in_this_method": true, "net_moment_μB_per_formula_unit": 3.47, "magnetisation_T": 0.41, "site_moments_μB": {"Ti": -0.24, "Ni1": 0.49, "Ni2": 0.56}, "spin_polarisation_at_fermi_level_percent": -63, "list_of_orders": [{"order": "parallel spins", "energy_meV_per_magnetic_atom": 0}, {"order": "spins opposed in all of the Ni1–Ni1 pairs at 2.46 Å (0.1 μB on Ti and 0.3 μB on Ni)", "energy_meV_per_magnetic_atom": 28}, {"order": "spins opposed in half of the Ni1–Ni1 pairs at 2.46 Å (no moment on Ti and 0.3 μB on only half of the Ni)", "energy_meV_per_magnetic_atom": 32}]}, "structure": {"cell": {"a": 7.473, "c": 3.517}, "sites": [["Ti", "2a", 0, 0, 0], ["Ni", "8h", 0.3316, 0.3316, 0], ["Ni", "8i", 0.3354, 0, 0]], "relaxed_in": "r²SCAN", "starting_structure": "a calculated one from the Alexandria database"}, "ground_state": {"method": "r²SCAN", "program": "dft", "energy_above_hull_meV_per_atom": 31}, "notes_on_the_results": {"notes": ["By their coarse meshes of k-points, the list's energies can be several meV off.", "The polarisation is averaged over about 0.1 eV, and is negative since it favours the minority spin.", "This is the lowest state found from 12 collinear starts. The list's distances and energies, per Ni, are from rougher runs with fewer k-points, on the structure relaxed from parallel spins. With the two compared states relaxed and with the full k-points, the best other state lies 27 meV per Ni higher. The list leaves out the state without moments, which lies at +35."]}}